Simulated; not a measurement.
{"formula": "Li8PbO6", "space_group": "R-3", "property": "point defect", "of": {"defect": "F on O's site"}, "method": {"name": "HSE06 supercell at one k-point, with the atoms held where r²SCAN left them after a search in PBEsol, and corrected for its size", "program": "VASP 6.6.1, with our DFT code for the band gap and the permittivities, and pydefect 0.10.1 for the correction"}, "notes": ["Charges from +1 to −1 were calculated, in a supercell of 90 atoms whose images lie 9.9 Å apart. There, at one mean-value k-point, away from Γ, VASP relaxed eleven defect structures with PBEsol, and then, with r²SCAN, the best at each charge that the defect held. A relaxation stops, often at its first step in the second functional, once it is predicted to gain under 4 meV more in the first or 8 meV in the second, and that gain is counted. One that runs out of steps may have up to 50 meV left. The size correction (after Kumagai and Oba) uses a static permittivity of 11.9 to 12.2 by axis.", "Only the nearest neighbours are listed, so longer bonds may be left out.", "The remaining notes are on the crystal's structure and ground state.", "The gap in r²SCAN is typically 20 to 30% too narrow, by our tests."], "caution": "Some of these results are doubtful; see the notes after them.", "structure": {"cell": {"a": 5.521, "c": 15.626}, "sites": [["Li", "6c", 0, 0, 0.3491], ["Li", "18f", 0.0199, 0.3712, 0.8787], ["Pb", "3a", 0, 0, 0], ["O", "18f", 0.0083, 0.3559, 0.7507]], "relaxed_in": "r²SCAN", "starting_structure": "a measured one from the Crystallography Open Database"}, "values": {"host_band_gap_eV": 4.08, "stable_charges": [1, 0, -1], "transition_levels": [{"charges": "+1/0", "above_valence_band_eV": 3.25, "below_conduction_band_eV": 0.83}, {"charges": "0/-1", "above_valence_band_eV": 3.3, "below_conduction_band_eV": 0.79}]}, "ground_state": {"method": "r²SCAN", "program": "our DFT code", "energy_above_hull_meV_per_atom": 0, "magnetic_order": "none"}, "notes_on_the_results": {"notes": ["VASP then ran HSE06 on three of the defect's structures and on the perfect cell, with the atoms held. Those are the states that were stable in r²SCAN or might become so, and the hybrid hasn't tested any other charge. The valence-band top is the perfect cell's highest level, moved by r²SCAN's step from its k-point to the true top, and the gap of 4.1 eV is HSE06's by our DFT code. These values leave out spin–orbit coupling, which widens the ground state's gap by 0.02 eV.", "As the Fermi level rises through the gap, the defect's charge goes from +1 to 0, then −1. (+1/0) lies 3.25 eV above the valence-band top and 0.83 eV below the conduction-band bottom. (0/−1) lies 3.30 eV above the valence-band top and 0.79 eV below the conduction-band bottom.", "Counting from the valence-band top, the study from r²SCAN's energies, in the same gap, has (+1/0) at 3.21 eV; (0/−1) at 3.40 eV.", "At a charge of +1, it has 4 Li at 1.86 to 2.01 Å, where O had 5 Li at 1.87 to 2.12 Å and 1 Pb at 2.19 Å (of which 1 Li is now 2.51 Å away and 1 Pb is now 2.47 Å away). At a charge of 0, with one unpaired electron and 84% of the atoms' spin on one Pb and four O, it has 4 Li at 1.78 to 2.01 Å, where O had 5 Li at 1.87 to 2.12 Å and 1 Pb at 2.19 Å (of which 1 Li is now 2.54 Å away and 1 Pb is now 2.61 Å away), and lies 0.4 Å off the site. At a charge of −1, it has 4 Li at 1.75 to 2.02 Å, where O had 5 Li at 1.87 to 2.12 Å and 1 Pb at 2.19 Å (of which 1 Li is now 2.58 Å away and 1 Pb is now 2.61 Å away), and lies 0.5 Å off the site.", "The charge 0 is stable by only 0.02 eV, which is within this method's error, so it may not be stable at all. In the study in r²SCAN, the last electron at a charge of −1 is bound hardly more deeply, if at all, than one that traps itself in the perfect crystal, which gains 0.67 eV with its self-interaction avoided. So it may belong or pass to the host, and that charge may not be stable. In such a compound of Pb, HSE06's gap may be too wide as well as too narrow, and the levels' depths err with it."], "on_the_method": {"known_error": "Twenty donors' levels were 0.13 eV from measured ones on average, but the eight deeper than 0.1 eV were 0.3 off and the worst 1.2."}}, "run_times": {"this_property": ["Our DFT code, r²SCAN single point (15 atoms, 4×4×4 k-mesh): 6 s on 4 vCPUs (AMD EPYC).", "Our DFT code, HSE06 single point with band energies (15 atoms, 50 k-points, bands at 2 k-points): 29 s on 16 vCPUs (AMD EPYC).", "Our DFT code, r²SCAN single point with band energies (15 atoms, 196 k-points, bands at 4 k-points): 7 s on 4 vCPUs (AMD EPYC).", "Our DFT code, r²SCAN DFPT Γ-point phonons, permittivity and Born charges with their ground state (15 atoms, 4×4×4 k-mesh, further k-points of its own for the field's response): 15 s on 16 vCPUs (AMD EPYC).", "pydefect, finite-size charge corrections, 12 runs: 2 to 3 s each on 4 vCPUs, summing to 26 s.", "Its runs, timed or not, include those on the perfect crystal, and the semilocal search for the defect's structures."]}}